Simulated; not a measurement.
{"formula": "Sc6AsSe2S3", "space_group": "C2/m", "property": "relaxed structure and formation energy", "method": {"name": "r²SCAN", "program": "dft", "known_error": "On compounds other than oxides and halides in our tests, it missed measured formation enthalpies by 0.06 eV per atom and volumes by 1.6% on average. Its competing phases and elements may have used any of our builds. Put on one zero, their energies agreed within 0.13 meV per atom in nine of ten, but about one magnetic run in fifty ended in another state."}, "notes": ["A learned potential took the relaxation's first steps, and DFT finished it. No distortion of lower symmetry was looked for, except any that an order of spins or orbitals brings, so the crystal may be unstable against one.", "The hull is built from a list of measured and predicted phases of these elements, in the same method. Most of those were relaxed by a learned potential and then loosely by DFT, which in a few left the potential's cell as it was.", "In our tests the cohesive energies of 22 transition metals missed by 0.4 eV per atom on average, and a compound carries its elements' errors in proportion.", "The states at the Fermi level are averaged over about 0.1 eV.", "A label such as Sc1 counts that element's sites, in the structure's order.", "The formation energy is relative to hcp Sc (ferromagnetic in r²SCAN, unlike the real metal; the moments lower that metal by about 40 meV per Sc atom), black As (not its usual form), trigonal Se and orthorhombic S₈.", "Our list of phases has no other structure of this formula, so none was compared."], "values": {"formation_energy_eV_per_atom": -1.943, "energy_above_hull_meV_per_atom": 28, "cohesive_energy_eV_per_atom": 5.36, "band_gap_eV": 0.0, "states_at_fermi_level_per_eV_per_atom": 0.44, "unenhanced_sommerfeld_coefficient_mJ_per_K2_per_mol_of_atoms": 1.04, "density_g_per_cm3": 4.36, "volume_Å3_per_atom": 19.02, "magnetic_order": "none", "dimensions_of_bonding": 3, "is_polar": false, "nearest_neighbours_Å": {"Sc–S": 2.57, "Sc–As": 2.68, "Sc–Se": 2.77}, "neighbours": {"Sc1": "3 S (2 at 2.60 and 1 at 2.67 Å), 1 As at 2.68 Å, 2 Se at 2.77 Å and 5 Sc (1 at 3.48, 2 at 3.57 and 2 at 3.64 Å) [ScS₃AsSe₂ octahedron, angles 85 to 96°]", "Sc2": "3 S (2 at 2.57 and 1 at 2.63 Å), 1 As at 2.69 Å, 2 Se at 2.77 Å and 5 Sc at 3.57 to 3.65 Å [ScS₃AsSe₂ octahedron, angles 86 to 95°]", "As": "6 Sc (2 at 2.68 and 4 at 2.69 Å)", "Se": "6 Sc at 2.77 Å", "S1": "6 Sc (4 at 2.57 and 2 at 2.67 Å)", "S2": "6 Sc (2 at 2.57, 2 at 2.60 and 2 at 2.63 Å)"}, "lowest_mixture_of_other_formulas": [{"formula": "Sc2SeS", "space_group": "P6_3/mmc", "share_of_atoms": 0.667, "formation_energy_eV_per_atom": -2.017, "structure_is_by_analogy": true}, {"formula": "Sc3As2S", "space_group": "Immm", "share_of_atoms": 0.25, "formation_energy_eV_per_atom": -1.797, "structure_is_from": "OQMD"}, {"formula": "ScS", "space_group": "P6_3/mmc", "share_of_atoms": 0.083, "formation_energy_eV_per_atom": -2.123, "structure_is_by_analogy": true}], "energy_above_that_mixture_meV_per_atom": 28}, "structure": {"cell": {"a": 6.526, "b": 11.316, "c": 6.555, "beta": 109.41}, "sites": [["Sc", "4i", 0.2309, 0, 0.73], ["Sc", "8j", 0.2494, 0.3386, 0.7304], ["As", "2a", 0, 0, 0], ["Se", "4g", 0, 0.3339, 0], ["S", "2d", 0, 0.5, 0.5], ["S", "4h", 0, 0.1702, 0.5]], "relaxed_in": "r²SCAN", "before_relaxation": {"source": "a calculated one from the Alexandria database", "space_group": "C2/m", "cell": {"a": 6.532, "b": 11.328, "c": 6.581, "beta": 109.3}, "sites": [["Sc", "4i", 0.2324, 0, 0.729], ["Sc", "8j", 0.2482, 0.3382, 0.7293], ["As", "2a", 0, 0, 0], ["Se", "4g", 0, 0.3337, 0], ["S", "2d", 0, 0.5, 0.5], ["S", "4h", 0, 0.1698, 0.5]]}}, "notes_on_the_results": {"notes": ["Through its 1 As, 2 Se and 3 S, each Sc shares edges with 12 Sc, and corners with 6 Sc (Sc–S/As/Se–Sc 176 to 180°).", "No lower state came from starting with parallel spins."]}, "run_times": {"relaxation_and_ground_state": ["The learned potential PET-MAD, first guess at the structure, which DFT may not use (12 atoms): 19 s on 4 vCPUs (AMD EPYC).", "r²SCAN single point, 2 runs (12 atoms): 15 s (36 k-points, spin-polarised) and 15 s (160 k-points, light settings) on 4 vCPUs (AMD EPYC).", "r²SCAN single point, 3 runs (12 atoms): from 8 s (160 k-points, spin-polarised, light settings) to 14 s (448 k-points) on 16 vCPUs (AMD EPYC), summing to 33 s.", "r²SCAN relaxation (12 atoms, 192 k-points, 5 steps): 14 s on 16 vCPUs (AMD EPYC).", "r²SCAN single point with band energies (12 atoms, 6×6×6 k-mesh, bands at 282 k-points): 20 s on 16 vCPUs (AMD EPYC).", "Together these used 21 vCPU-minutes."]}}